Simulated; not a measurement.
{"formula": "In4Se3", "space_group": "Pnnm", "property": "relaxed structure and ground state", "method": {"name": "BLYP", "program": "dft", "in_general": "The crystal is relaxed with density functional theory in a plane-wave PAW code, using BLYP, a GGA functional, with spin. DFT starts from a learned potential's guess (PET-MAD or PET-OMat) where that lies near the starting structure, and from the starting structure too where the guess goes far. A few collinear magnetic orders are tried wherever a moment survives, and the relaxation keeps the starting symmetry unless such an order lowers it. All this is at 0 K, for perfectly ordered crystals, without zero-point energy, spin–orbit coupling, a Hubbard U or long-range dispersion forces."}, "structure": {"cell": {"a": 13.039, "b": 17.144, "c": 4.245}, "sites": [["In", "4g", 0.0409, 0.1998, 0], ["In", "4g", 0.1243, 0.4272, 0], ["In", "4g", 0.1489, 0.0536, 0], ["In", "4g", 0.1528, 0.7128, 0], ["Se", "4g", 0.3496, 0.4551, 0], ["Se", "4g", 0.3504, 0.109, 0], ["Se", "4g", 0.3482, 0.7763, 0]], "relaxed_in": "BLYP", "starting_structure": "a calculated one from the Materials Project", "before_relaxation": {"space_group": "Pnnm", "cell": {"a": 12.485, "b": 15.579, "c": 4.115}, "sites": [["In", "4g", 0.0263, 0.188, 0], ["In", "4g", 0.1069, 0.4247, 0], ["In", "4g", 0.1439, 0.0361, 0], ["In", "4g", 0.1603, 0.7108, 0], ["Se", "4g", 0.343, 0.4293, 0], ["Se", "4g", 0.3472, 0.0988, 0], ["Se", "4g", 0.3599, 0.7705, 0]]}}, "values": {"volume_Å3_per_atom": 33.89, "density_g_per_cm3": 4.87, "formation_energy_eV_per_atom": -0.499, "band_gap_eV": 0.39, "least_direct_gap_eV": 0.39, "magnetic_order": "none"}, "notes_on_the_results": {"notes": ["Relaxed In₄Se₃: space group Pnnm, 28 atoms in the primitive cell, 33.89 Å³ per atom, 4.87 g/cm³", "Neighbours: In1 has 2 In at 2.88 and 2.94 Å and 2 Se at 2.88 Å [3 more Se at 4.22 to 4.33 Å]. In2 has 3 Se (1 at 2.98 and 2 at 3.37 Å) [InSe₃ trigonal pyramid; 2 more Se at 3.79 Å]. In3 has 3 Se (2 at 2.71 and 1 at 2.79 Å) and 1 In at 2.88 Å [InSe₃, with angles of 102 and 103°]. In4 has 3 Se at 2.77 Å and 1 In at 2.94 Å [InSe₃, with angles of 100 and 105°]. Se1 and Se2 have 3 In at 2.71 to 2.98 Å. Se3 has 5 In (1 at 2.77, 2 at 2.88 and 2 at 3.37 Å).", "DFT ends in this structure from a learned potential's guess, which lay near the starting structure.", "Formation energy: −0.499 eV per atom, from tetragonal In (space group I4/mmm) and trigonal Se (space group P3_121).", "Magnetism: no moments survive from a start with parallel spins.", "Band gap (BLYP): 0.39 eV, direct, at Γ."]}, "run_times": {"this_calculation": ["BLYP single point, 3 runs (28 atoms, 12 k-points): from 12 s (light settings) to 49 s (spin-polarised) on 4 vCPUs (AMD EPYC), summing to 82 s.", "BLYP relaxation, 3 runs (28 atoms): from 15 s (24 k-points, 2 steps) to 42 s (24 k-points, 11 steps) on 16 vCPUs (AMD EPYC), summing to 81 s.", "BLYP single point with band energies (28 atoms, 24 k-points, bands at 48 k-points): 26 s on 16 vCPUs (AMD EPYC).", "BLYP single point with band energies (28 atoms, 24 k-points, bands at 4 k-points): 22 s on 4 vCPUs (AMD EPYC).", "Together these used 35 vCPU-minutes."]}}